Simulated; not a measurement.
{"formula": "Sc4ZrIn3", "space_group": "I4/mmm", "property": "electric field gradients and quadrupole couplings", "method": {"name": "r²SCAN", "program": "dft", "known_error": "In our tests on 74 crystals, 83 quadrupole couplings of various elements lay typically 10% from the measured ones, and within 25% four times in five, though small ones can be far off."}, "notes": ["The gradients are for atoms at rest. Vzz is the tensor's principal value of largest size. A coupling is the size of eQVzz/h, for the isotope's tabulated quadrupole moment Q (Stone, IAEA, INDC(NDS)-0833, 2021). A site's number counts its element's sites in the structure's order.", "Spin–orbit coupling is left out, which can move the gradients at and beside In. In our tests it moved some heavy elements' by next to nothing, and Bi's in Bi₂Se₃ by over half."], "caution": "Some of these results are doubtful; see the notes after them.", "values": {"sites": {"Sc": {"Vzz_1e21_V_per_m2": -0.9, "asymmetry": 0.05, "isotope": "45Sc", "quadrupole_coupling_size_MHz": 4.8, "highest_NQR_line_MHz": 1.03}, "Zr": {"Vzz_1e21_V_per_m2": 1.28, "asymmetry": 0.0, "isotope": "91Zr", "quadrupole_coupling_size_MHz": 5.44, "highest_NQR_line_MHz": 1.63}, "In1": {"Vzz_1e21_V_per_m2": 5.03, "asymmetry": 0.0, "Vzz_axis": "along c", "isotope": "115In", "quadrupole_coupling_size_MHz": 94.0, "highest_NQR_line_MHz": 15.7}, "In2": {"Vzz_1e21_V_per_m2": -10.1, "asymmetry": 0.0, "Vzz_axis": "along c", "isotope": "115In", "quadrupole_coupling_size_MHz": 188, "highest_NQR_line_MHz": 31.3}}}, "structure": {"cell": {"a": 4.572, "c": 17.235}, "sites": [["Sc", "8g", 0, 0.5, 0.1273], ["Zr", "2a", 0, 0, 0], ["In", "2b", 0, 0, 0.5], ["In", "4e", 0, 0, 0.2502]], "relaxed_in": "r²SCAN", "starting_structure": "a calculated one from the Alexandria database"}, "ground_state": {"method": "r²SCAN", "program": "dft", "energy_above_hull_meV_per_atom": 62, "magnetic_order": "none"}, "notes_on_the_results": {"notes": ["By Löwdin's projections, In1's p orbital along the axis of Vzz holds 0.92 electrons, and the two across it 0.96 each on average; In2's p orbital along the axis of Vzz holds 1.02 electrons, and the two across it 0.78 each on average. These counts move charge from anions to cations, so they compare only between sites with like neighbours, and to about 0.03 electron. In our tests such counts followed large changes of a gradient, but not always those of about 10%.", "At Sc and Zr, a coarser mesh of k-points may change the gradient by up to a quarter, or by 0.04 × 10²¹ V/m² where it is small."]}, "run_times": {"this_property": ["r²SCAN single point with electric field gradients (8 atoms, 2,352 k-points): 11 s on 16 vCPUs (AMD EPYC).", "r²SCAN single point with electric field gradients (8 atoms, 1,125 k-points): 16 s on 4 vCPUs (Intel Xeon).", "r²SCAN single point (8 atoms, 512 k-points): 19 s on 4 vCPUs (AMD EPYC).", "Together these used 5.3 vCPU-minutes."]}}